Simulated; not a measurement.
{"formula": "Bi2SiO5", "space_group": "Cmc2_1", "property": "point defect", "of": {"defect": "Ni on Bi's site"}, "method": {"name": "r²SCAN supercell at one k-point, searched from several starting structures in PBEsol, corrected for its size, and set against HSE06's band edges", "program": "VASP 6.6.1, with our DFT code for the band edges and the permittivity, and pydefect 0.10.1 for the correction", "known_error": "Twenty-nine levels of Ti to Cu, nearly all in tetrahedral semiconductors, were 0.2 eV from measured ones on average, but both in gaps of over 3.5 eV were 0.8 too high; formation energies were 0.5 eV off for Schottky and Frenkel pairs, nearly all in halides, and a like calculation of neutral oxygen vacancies was 0.8 eV off."}, "notes": ["Charges from +3 to −3 were calculated, in a supercell of 64 atoms whose images lie 9.7 Å apart. There, at one mean-value k-point, away from Γ, VASP relaxed 31 defect structures with PBEsol, and then, with r²SCAN, the best at each charge that the defect held. A relaxation stops, often at its first step in the second functional, once it is predicted to gain under 4 meV more in the first or 8 meV in the second, and that gain is counted. One that runs out of steps may have up to 50 meV left. The size correction (after Kumagai and Oba) uses a static permittivity of 16 to 46 by axis.", "The band edges are HSE06's, by our DFT code, 4.0 eV apart. Aligned by the mean electrostatic potential, HSE06's valence-band top lies 0.55 eV below r²SCAN's, and its conduction-band bottom 0.20 eV above r²SCAN's, whose gap is 3.27 eV with the supercell's settings. These values leave out spin–orbit coupling, which narrows the ground state's gap by 0.35 eV. Unless it is said below, a deep level stays put while those edges move, so its depth changes by that edge's shift.", "The remaining notes are on the crystal's structure and ground state.", "With spin–orbit coupling a gap in r²SCAN is usually too narrow, so it needn't be nearer the real one than the gap without."], "caution": "Some of these results are doubtful; see the notes after them.", "values": {"stable_charges": null, "transition_levels": null, "formation_energy_with_fermi_level_at_valence_band_top_eV": null, "formation_energy_with_fermi_level_in_mid_gap_eV": null}, "structure": {"cell": {"a": 15.236, "b": 5.49, "c": 5.34}, "sites": [["Bi", "8b", 0.1654, 0.2186, 0], ["Si", "4a", 0, 0.3223, 0.4382], ["O", "4a", 0, 0.4777, 0.7036], ["O", "8b", 0.0909, 0.1741, 0.4179], ["O", "8b", 0.2512, 0.4864, 0.2248]], "relaxed_in": "r²SCAN", "starting_structure": "a calculated one from the Materials Project"}, "ground_state": {"method": "r²SCAN", "program": "our DFT code", "energy_above_hull_meV_per_atom": 11, "magnetic_order": "none"}, "notes_on_the_results": {"notes": ["The defect's levels aren't settled, since at a charge of −3 a run didn't finish or didn't settle.", "The study goes on without counting those runs of the defect, so none of the numbers below is settled. As the Fermi level rises through the gap, the defect's charge goes from +3 to 0, then −1, then −2. (+3/0) lies 0.45 eV above the valence-band top and 3.58 eV below the conduction-band bottom. It takes more than one electron at once (negative U), and there the charge +2 lies 0.37 eV higher and +1 lies 0.28 eV higher. (0/−1) lies 1.70 eV above the valence-band top and 2.32 eV below the conduction-band bottom. (−1/−2) lies 3.49 eV above the valence-band top and 0.53 eV below the conduction-band bottom.", "At a charge of −1, it has 4 O at 1.84 to 1.89 Å, where Bi had 6 O at 2.16 to 2.55 Å, and lies 1.1 Å off the site. At a charge of −2, with one unpaired electron and 86% of the atoms' spin on one Ni, it has 4 O at 1.95 to 2.05 Å, where Bi had 6 O at 2.16 to 2.55 Å, and lies 1.0 Å off the site. At a charge of 0, with one unpaired electron and 78% of the atoms' spin on one Ni, it has 4 O at 1.78 to 1.88 Å, where Bi had 6 O at 2.16 to 2.55 Å, and lies 1.1 Å off the site. At a charge of +3, it has 5 O at 1.79 to 1.97 Å, where Bi had 6 O at 2.16 to 2.55 Å, and lies 0.9 Å off the site, and one O atom has moved 1.4 Å towards the defect's site.", "Formation energy, not settled: 1.45 eV with the Fermi level in mid-gap (0.42 eV at the valence-band top and −1.09 eV at the conduction-band bottom), under the conditions of growth that favour the defect most, with chemical potentials, counted from the elements at 0 K, of −1.23 eV for Ni and −1.60 eV for Bi, in equilibrium with O₂ gas at 1000 K and 1 bar, solid Bi₄Si₃O₁₂ from the Materials Project and solid NiO from the Materials Project. Where the energy is below zero, the defect would form until it had moved the Fermi level. These energies put the crystal 11 meV per atom above its competing phases of other formulas, which is within the functional's error, so it is taken as level with them, which narrows the chemical potentials' range or fixes them.", "At a charge of 0 the defect can capture an electron from the conduction-band bottom, which frees 2.32 eV. Its luminescence isn't settled, since its levels aren't, so these numbers are only for information. The atoms then move, by 2.8 amu^½ Å in mass-weighted distance, and give 0.68 eV to phonons, so the emission peaks at 1.64 eV. Of that relaxation, 0.37 eV is the correction for the cell's size, mostly for the ions' polarisation beyond it. The motion and its forces are only those within the cell. By the forces that set off that motion, the phonons' mean energy is 56 meV, and so the Huang–Rhys factor is 12. That makes the band 0.46 eV wide at half its height in the cold, and 0.52 eV at 300 K. The two states' parabolas cross 0.98 eV up, which is the classical barrier to capture without light. Any error in HSE06's gap passes into these energies.", "At a charge of −3 at least one starting structure didn't settle, or rearranged the whole cell, and is left out. Where Ni has a partly filled d or f shell, its levels are less sure, since r²SCAN misplaces such a shell.", "Places off the site weren't searched at a charge of −1, and so small an ion may lie lower at one. Only the nearest neighbours are listed, so longer bonds may be left out.", "The remaining notes are on the crystal's structure and ground state.", "Without spin–orbit coupling, a wide gap in r²SCAN of an oxide of Bi is typically within about 10% of the measured edge of absorption."]}, "run_times": {"this_property": ["Our DFT code, HSE06 single point (16 atoms, 24 k-points): 20 s on 16 vCPUs (AMD EPYC).", "Our DFT code, r²SCAN single point with band energies (16 atoms, 100 k-points, bands at 4 k-points): 19 s on 4 vCPUs (AMD EPYC).", "Our DFT code, r²SCAN DFPT Γ-point phonons, permittivity and Born charges with their ground state (16 atoms, 36 k-points, 36-point k-mesh for the density and further k-points of its own for the field's response): 72 s on 4 vCPUs (AMD EPYC 9R05).", "Our DFT code, r²SCAN DFPT Γ-point phonons with their ground state (16 atoms, 200 k-points): 54 s on 16 vCPUs (AMD EPYC).", "pydefect, finite-size charge corrections, 43 runs: 2 to 5 s each on 4 vCPUs, summing to 1.9 min.", "Its runs, timed or not, include those on the perfect crystal, and any on an element, but not those behind its hull of competing phases."]}}